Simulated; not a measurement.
{"material": "amorphous Ti₀.₆Ba₀.₄O₁.₆ on GaN", "family": "amorphous insulators on GaN and silicon carbide", "design": {"channel": "GaN", "host": "Ti", "guest": "Ba", "share": 0.4, "nitrogen": 0}, "what": "one cell of amorphous Ti₀.₆Ba₀.₄O₁.₆", "formula": "Ba15Ti23O61", "method": "Quenched from the melt with the learned potential PET-MAD, which also gave the vibrations, and relaxed with its cell in r²SCAN (our DFT code). The gap with vibrations is from one snapshot, so its difference from the gap at rest is noisy. A gap is at Γ. It passes over one filled level for every 20 anions, and up to as many empty ones that are spread over fewer than ten atoms. The optical permittivity is from r²SCAN in VASP.", "check_against_measurements": {"summary": "Barriers for holes were compared with 18 photoemission values from three groups, mostly of simple oxides on GaN. A change of insulator within one group's values was 0.63 eV off, against 1.03 eV for predicting no change, but among the metal oxides alone it was hardly better than predicting no change. Barriers for electrons failed the same check (1.6 eV off, no better than no change), and oxynitrides, the interface's own dipole and the other properties are unchecked.", "properties": {"barrier for holes": {"bar": "missed, with an error in a change of 0.63 eV, where 0.5 was allowed and predicting no change gives 1.03", "least_change_taken_as_resolved": "0.65 eV"}}, "failed": {"barrier for electrons": "an error in a change of 1.63 eV, against a bar of 0.50 and 1.60 for predicting no change"}}, "known_limit": "Against 12 measured cases on GaN and SiC, ten of this method's conduction edges were within about 0.8 eV, as often high as low. MgO's was about 3 eV too low, and that of an oxide of Al and Ti 1.5 eV too high. So a change in the barrier for electrons between insulators was no better than predicting none.", "caveats": ["By our own rule, a cell is partly crystallised if its cations' strongest Bragg peak is over half a perfect crystal's. Glassy ones have 0.15 to 0.4 of it, and some lie between.", "The hybrid's gaps of these glasses can miss those of real films by about 2 eV either way. Silica's is 9.9 eV against a measured 8.9 (Afanas'ev and Stesmans, 2000), and MgO's barriers on GaN are 2.3 eV for holes and 0.1 for electrons, against a measured 1.2 and 2.8 (Supardan and colleagues, 2019)."], "quench_ps": 13.8, "partly_crystallised": false, "density_g_cm3": 4.162, "optical_permittivity_zz": 3.625, "gap_ev": {"r2scan": 3.74, "hse06": 4.841, "dielectric_dependent_pbe0": 5.862, "dielectric_dependent_pbe0_with_vibrations": 5.505}, "cations": {"Ba": {"anions_around": 6.867, "median_bond_angstrom": 2.753}, "Ti": {"anions_around": 4.652, "median_bond_angstrom": 1.883}}, "largest_force_left_ev_angstrom": 0.08, "structure_from_learned_potential": {"lattice_angstrom": [[11.932, 0.0, 0.0], [0.0, 11.932, 0.0], [0.0, 0.0, 11.932]], "sites_fractional": [["Ti", 0.3698, 0.4863, 0.204], ["Ti", 0.5816, 0.0433, 0.4855], ["O", 0.3905, 0.7624, 0.7311], ["Ba", 0.6527, 0.6219, 0.0281], ["Ba", 0.3982, 0.1685, 0.7295], ["O", 0.0774, 0.0612, 0.8479], ["Ti", 0.941, 0.97, 0.2009], ["Ba", 0.1917, 0.0156, 0.044], ["O", 0.6238, 0.3798, 0.4323], ["O", 0.1605, 0.8546, 0.8819], ["Ti", 0.1456, 0.9464, 0.7657], ["O", 0.5492, 0.6018, 0.7366], ["O", 0.1235, 0.3655, 0.7342], ["Ba", 0.4325, 0.2768, 0.3706], ["O", 0.9992, 0.2653, 0.912], ["O", 0.8649, 0.7083, 0.964], ["O", 0.3296, 0.6064, 0.1288], ["Ti", 0.5574, 0.448, 0.7718], ["O", 0.1302, 0.167, 0.6617], ["O", 0.5601, 0.8544, 0.6501], ["Ba", 0.0642, 0.7199, 0.5593], ["Ti", 0.7056, 0.1344, 0.7109], ["Ti", 0.7865, 0.3995, 0.1565], ["O", 0.0412, 0.2749, 0.4766], ["O", 0.0067, 0.6317, 0.1553], ["O", 0.8496, 0.8561, 0.1788], ["O", 0.0515, 0.2365, 0.1335], ["O", 0.2363, 0.2205, 0.8921], ["Ti", 0.161, 0.4923, 0.38], ["O", 0.4489, 0.0249, 0.5549], ["Ti", 0.4695, 0.9143, 0.0112], ["O", 0.8392, 0.42, 0.5162], ["Ba", 0.3616, 0.5806, 0.5915], ["O", 0.1935, 0.6111, 0.725], ["Ba", 0.7346, 0.8103, 0.3597], ["Ti", 0.7243, 0.8771, 0.6684], ["Ti", 0.9527, 0.6053, 0.0146], ["Ti", 0.9443, 0.2018, 0.0439], ["O", 0.4254, 0.3918, 0.7509], ["Ba", 0.3719, 0.7695, 0.2841], ["O", 0.5538, 0.944, 0.3593], ["O", 0.2886, 0.9665, 0.7033], ["Ti", 0.0883, 0.5167, 0.7679], ["Ti", 0.7011, 0.3187, 0.5385], ["Ba", 0.7674, 0.6014, 0.6177], ["Ti", 0.7723, 0.1631, 0.309], ["O", 0.5168, 0.7857, 0.924], ["O", 0.8234, 0.8089, 0.5843], ["O", 0.9625, 0.5563, 0.704], ["O", 0.6432, 0.4152, 0.1658], ["O", 0.175, 0.4596, 0.5267], ["O", 0.9248, 0.6947, 0.3907], ["O", 0.8249, 0.215, 0.684], ["O", 0.4414, 0.0378, 0.9383], ["O", 0.3986, 0.3761, 0.1104], ["O", 0.6687, 0.404, 0.6705], ["Ti", 0.9324, 0.5956, 0.2864], ["Ba", 0.7821, 0.9089, 0.9698], ["O", 0.0812, 0.9383, 0.2153], ["O", 0.5851, 0.9331, 0.1144], ["Ti", 0.1608, 0.3024, 0.5828], ["O", 0.0706, 0.5419, 0.9255], ["O", 0.6099, 0.1882, 0.5875], ["O", 0.8106, 0.2222, 0.458], ["O", 0.3468, 0.8668, 0.0824], ["Ti", 0.1123, 0.2088, 0.8141], ["O", 0.2979, 0.2713, 0.5444], ["O", 0.8705, 0.0485, 0.3263], ["O", 0.7929, 0.5333, 0.2663], ["O", 0.7013, 0.7708, 0.7827], ["O", 0.006, 0.4682, 0.3456], ["O", 0.5948, 0.6608, 0.2303], ["O", 0.7078, 0.9927, 0.5468], ["O", 0.8472, 0.301, 0.2709], ["O", 0.2471, 0.4152, 0.2774], ["O", 0.7687, 0.9947, 0.7596], ["O", 0.2018, 0.6312, 0.3792], ["Ba", 0.1836, 0.3733, 0.0433], ["Ti", 0.9172, 0.3414, 0.4191], ["O", 0.3392, 0.8022, 0.5109], ["O", 0.4527, 0.1188, 0.204], ["O", 0.7, 0.1216, 0.1785], ["O", 0.4617, 0.5047, 0.3288], ["Ba", 0.8229, 0.3701, 0.8377], ["O", 0.8099, 0.2812, 0.0503], ["Ti", 0.391, 0.8835, 0.6203], ["Ba", 0.9491, 0.0677, 0.5598], ["Ti", 0.6186, 0.5454, 0.3227], ["Ba", 0.5547, 0.2464, 0.0259], ["O", 0.8471, 0.4965, 0.0437], ["O", 0.6399, 0.1955, 0.8265], ["O", 0.9294, 0.0483, 0.0608], ["O", 0.0575, 0.9029, 0.6547], ["Ba", 0.2818, 0.6971, 0.9253], ["O", 0.643, 0.6232, 0.4441], ["O", 0.6205, 0.1431, 0.367], ["Ti", 0.5708, 0.0406, 0.2319], ["Ti", 0.5408, 0.7519, 0.7727], ["O", 0.6168, 0.4401, 0.9089]]}, "structure_after_r2scan": {"lattice_angstrom": [[11.474, -0.094, 0.39], [-0.094, 12.45, 0.143], [0.39, 0.143, 11.57]], "sites_fractional": [["Ti", 0.4161, 0.473, 0.1587], ["Ti", 0.5772, 0.0526, 0.5], ["O", 0.3675, 0.7487, 0.7301], ["Ba", 0.6501, 0.625, 0.0024], ["Ba", 0.3978, 0.1545, 0.7505], ["O", 0.038, 0.0352, 0.8361], ["Ti", 0.9609, 0.9886, 0.2335], ["Ba", 0.2415, 0.0771, 0.1166], ["O", 0.6127, 0.3807, 0.4301], ["O", 0.0916, 0.8239, 0.8792], ["Ti", 0.1226, 0.9217, 0.7676], ["O", 0.5171, 0.5888, 0.762], ["O", 0.174, 0.4361, 0.6899], ["Ba", 0.4199, 0.284, 0.371], ["O", 0.9967, 0.2627, 0.9308], ["O", 0.8679, 0.7036, 0.963], ["O", 0.4246, 0.5663, 0.041], ["Ti", 0.5417, 0.4411, 0.793], ["O", 0.0966, 0.2216, 0.6905], ["O", 0.5488, 0.8455, 0.6523], ["Ba", 0.083, 0.7868, 0.4718], ["Ti", 0.7049, 0.1092, 0.7124], ["Ti", 0.7695, 0.4012, 0.1471], ["O", 0.0452, 0.2843, 0.4759], ["O", 0.0052, 0.6309, 0.1495], ["O", 0.891, 0.8727, 0.1884], ["O", 0.0871, 0.2803, 0.1374], ["O", 0.2213, 0.1803, 0.9062], ["Ti", 0.1847, 0.5065, 0.3341], ["O", 0.4396, 0.0201, 0.5725], ["Ti", 0.4639, 0.9103, 0.024], ["O", 0.8376, 0.4121, 0.5187], ["Ba", 0.3413, 0.591, 0.5708], ["O", 0.1318, 0.6539, 0.6484], ["Ba", 0.7336, 0.807, 0.3491], ["Ti", 0.7188, 0.8683, 0.6722], ["Ti", 0.959, 0.6036, 0.0038], ["Ti", 0.9583, 0.2328, 0.0907], ["O", 0.4182, 0.3572, 0.8278], ["Ba", 0.41, 0.7627, 0.2885], ["O", 0.5644, 0.9487, 0.3771], ["O", 0.2802, 0.9493, 0.7328], ["Ti", 0.0786, 0.5495, 0.7421], ["Ti", 0.6883, 0.3205, 0.5395], ["Ba", 0.7755, 0.6021, 0.6053], ["Ti", 0.7679, 0.1632, 0.3073], ["O", 0.4961, 0.7939, 0.9209], ["O", 0.8135, 0.814, 0.5651], ["O", 0.9284, 0.525, 0.7366], ["O", 0.6171, 0.4263, 0.1607], ["O", 0.2366, 0.4227, 0.4484], ["O", 0.9071, 0.6706, 0.3901], ["O", 0.8274, 0.1933, 0.6896], ["O", 0.4322, 0.0388, 0.9721], ["O", 0.3927, 0.3351, 0.1249], ["O", 0.6467, 0.3995, 0.6717], ["Ti", 0.9259, 0.577, 0.2832], ["Ba", 0.8808, 0.9086, 0.9582], ["O", 0.0933, 0.9669, 0.2971], ["O", 0.5653, 0.9161, 0.1424], ["Ti", 0.1733, 0.3247, 0.581], ["O", 0.094, 0.5657, 0.907], ["O", 0.6045, 0.1871, 0.5904], ["O", 0.8056, 0.2297, 0.4505], ["O", 0.3317, 0.8623, 0.1007], ["Ti", 0.0877, 0.1741, 0.8392], ["O", 0.3029, 0.256, 0.569], ["O", 0.8554, 0.0489, 0.3452], ["O", 0.7876, 0.4997, 0.2821], ["O", 0.6896, 0.7463, 0.771], ["O", 0.02, 0.4692, 0.3389], ["O", 0.6207, 0.6589, 0.2281], ["O", 0.6987, 0.0034, 0.575], ["O", 0.8634, 0.288, 0.2477], ["O", 0.2509, 0.4897, 0.1907], ["O", 0.7665, 0.973, 0.7726], ["O", 0.2196, 0.6386, 0.3737], ["Ba", 0.2272, 0.3842, 0.9754], ["Ti", 0.9224, 0.342, 0.4123], ["O", 0.3323, 0.8135, 0.5056], ["O", 0.4355, 0.1058, 0.2243], ["O", 0.7012, 0.109, 0.1759], ["O", 0.4509, 0.5113, 0.3122], ["Ba", 0.8275, 0.3529, 0.8244], ["O", 0.7956, 0.289, 0.0516], ["Ti", 0.3817, 0.8759, 0.6282], ["Ba", 0.9652, 0.085, 0.5551], ["Ti", 0.612, 0.5432, 0.3271], ["Ba", 0.5638, 0.2342, 0.0243], ["O", 0.8489, 0.4964, 0.0414], ["O", 0.6189, 0.162, 0.8265], ["O", 0.978, 0.0848, 0.1047], ["O", 0.0551, 0.9117, 0.6359], ["Ba", 0.262, 0.7159, 0.9525], ["O", 0.6096, 0.6176, 0.4546], ["O", 0.6099, 0.1486, 0.3679], ["Ti", 0.565, 0.0363, 0.2425], ["Ti", 0.5223, 0.7385, 0.7741], ["O", 0.6324, 0.4331, 0.9091]]}, "run_times": ["r²SCAN and HSE06 on the channel's crystal in our DFT code (4 atoms): 11 s on 16 vCPUs (Intel Xeon).", "melt, quench and vibrations of the glass with PET-MAD, 6 runs (99 atoms): 2,505 to 2,643 s each on 4 vCPUs (AMD EPYC).", "r²SCAN relaxation of the glass in our DFT code, 6 runs (99 atoms): 275 to 1,051 s each on 16 vCPUs (Intel Xeon).", "levels of the glass in our DFT code, once with HSE06 and twice with dielectric-dependent PBE0, 6 runs (99 atoms): 404 to 877 s each on 16 vCPUs (Intel Xeon).", "melt and quench of the insulator on the channel with PET-MAD, 10 runs (281 atoms): 1,150 to 4,694 s each on 16 vCPUs (AMD EPYC).", "r²SCAN relaxation of the stack in our DFT code, 10 runs (371 atoms): 563 to 2,045 s each on 16 vCPUs (Intel Xeon)."]}